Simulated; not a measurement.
{"formula": "Zr6PdAu5", "space_group": "C2/m", "property": "Bader charges", "method": {"name": "r²SCAN, with Bader's analysis of the density", "program": "our DFT code", "known_error": "In our tests on over 100 crystals, our DFT code's and VASP's mean charges of an element differed by 0.01 e in the median, and by about 0.3 e at most, in perchlorates, where our DFT code's match a calculation with all the electrons."}, "notes": ["Sites are numbered by element in the order of the structure's list, and are given only where an element's atoms differ by 0.05 e or more.", "A Bader charge is not an oxidation state: in a salt it's usually smaller, and in an alloy it also counts how the atoms share the space.", "Our own script averages the atoms' charges, and gives any maximum of the density on a bond between two like atoms of a non-metal or metalloid to those atoms.", "Electrons between the atoms, as in an electride, count as an atom's unless the density has a maximum there.", "The values leave out spin–orbit coupling.", "The remaining notes are on the crystal's structure and ground state.", "r²SCAN can give a metal moments that are too large, or that the real one lacks, and can choose the wrong order."], "values": {"mean_charges_e": {"Zr": 1.47, "Pd": -1.28, "Au": -1.51}, "charges_of_unlike_sites_e": {"Zr1": 1.43, "Zr2": 1.48, "Au1": -1.56, "Au2": -1.52, "Au3": -1.46}, "mean_basin_volumes_Å3": {"Zr": 15.0, "Pd": 22.1, "Au": 24.4}}, "structure": {"cell": {"a": 14.744, "b": 6.525, "c": 5.032, "beta": 104.58}, "sites": [["Zr", "4g", 0, 0.2484, 0], ["Zr", "8j", 0.167, 0.2487, 0.7344], ["Pd", "2c", 0, 0, 0.5], ["Au", "2d", 0, 0.5, 0.5], ["Au", "4i", 0.1642, 0, 0.2546], ["Au", "4i", 0.333, 0, 0.7447]], "relaxed_in": "r²SCAN", "starting_structure": "a calculated one from the Alexandria database"}, "ground_state": {"method": "r²SCAN", "program": "our DFT code", "energy_above_hull_meV_per_atom": 64, "magnetic_order": "antiferromagnetic"}, "run_times": {"this_property": ["Our DFT code, r²SCAN single point with Bader charges (24 atoms, 240 k-points, spin-polarised): 7.4 min on 16 vCPUs (Intel Xeon)."]}}